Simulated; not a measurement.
{"formula": "Sr3AlP3", "space_group": "Cmce", "property": "effective masses", "method": {"name": "r²SCAN+rVV10 without spin–orbit coupling or phonons, as the bare bands' conductivity masses, averaged over each edge's carriers at 300 K", "program": "The DFT code and BoltzTraP2 26.3.1", "known_error": "In our tests against HSE06 with spin–orbit coupling, r²SCAN's mean masses were 8% off for the electrons of 12 semiconductors and 13% off for the holes of nine, which were mostly too light."}, "notes": ["A carrier's mass is the harmonic mean over directions.", "The distance to the next band is the least at one k-point, among the states within 0.1 eV of the edge.", "The remaining notes are on the crystal's structure and ground state.", "The gap in r²SCAN+rVV10 is typically 20 to 30% too narrow, by our tests."], "caution": "The crystal's structure or ground state is in some doubt; see the notes after the results.", "values": {"electron_mass_mₑ": 0.64, "electron_masses_by_direction_mₑ": {"along c": 0.5, "along b": 0.66, "along a": 0.87}, "electron_density_of_states_mass_mₑ": 0.63, "effective_density_of_conduction_states_at_300_K_per_cm3": 1.3e+19, "conduction_bottom_at": "Γ", "distance_to_the_next_conduction_band_eV": 0.37, "hole_mass_mₑ": 1.5, "hole_masses_by_direction_mₑ": {"along c": 0.85, "along b": 1.7, "along a": 4.5}, "hole_density_of_states_mass_mₑ": 1.8, "effective_density_of_valence_states_at_300_K_per_cm3": 6.1e+19, "valence_top_at": "Γ", "distance_to_the_next_valence_band_eV": 0.0}, "structure": {"cell": {"a": 18.642, "b": 6.435, "c": 12.372}, "sites": [["Sr", "8f", 0, 0.1688, 0.1529], ["Sr", "16g", 0.1772, 0.1848, 0.8684], ["Al", "8d", 0.4159, 0, 0], ["P", "8f", 0, 0.2075, 0.4003], ["P", "16g", 0.1576, 0.2004, 0.6189]], "relaxed_in": "r²SCAN+rVV10", "starting_structure": "a calculated one from the Alexandria database"}, "ground_state": {"method": "r²SCAN+rVV10", "program": "dft", "energy_above_hull_meV_per_atom": 0, "magnetic_order": "none"}, "notes_on_the_results": {"notes": ["The remaining notes are on the crystal's structure and ground state.", "Learned potentials relaxed some other structures of this formula and put them higher, and DFT didn't calculate them, so one may still be lower."]}, "run_times": {"this_property": ["r²SCAN+rVV10 single point with band energies, 6 runs (28 atoms, 12 k-points): from 10 s (bands at 15 k-points) to 2.2 min (bands at 195 k-points) on 16 vCPUs (AMD EPYC), summing to 5.2 min.", "BoltzTraP2, band interpolation and Boltzmann transport (28 atoms, 10 bands, 316 irreducible k-points): 15 s on 4 vCPUs (Intel Xeon).", "Together these used 83 vCPU-minutes."]}}